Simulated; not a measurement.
{"formula": "AgPO3", "space_group": "P2_1/c", "property": "band gap", "method": {"name": "HSE06, without phonons or spin–orbit coupling, but for the values that name the coupling", "program": "dft", "known_error": "In our tests on 80 compounds of Cu or Ag, HSE06 missed the measured gap by 0.35 eV on average, and was usually too narrow."}, "notes": ["Coordinates of k are in the reciprocal axes of the conventional cell."], "values": {"band_gap_eV": 3.82, "gap_type": "indirect, but nearly direct", "valence_top_at": "zone-boundary point k = (0.5, 0, 0)", "conduction_bottom_at": "Γ", "least_direct_gap_eV": 3.84, "least_direct_gap_at": "Γ", "band_gap_with_spin_orbit_eV": 3.77}, "structure": {"cell": {"a": 7.348, "b": 5.972, "c": 13.643, "beta": 118.53}, "sites": [["Ag", "4e", 0.0068, 0.1737, 0.1208], ["Ag", "4e", 0.2323, 0.0869, 0.4644], ["P", "4e", 0.242, 0.696, 0.2284], ["P", "4e", 0.435, 0.6065, 0.6115], ["O", "4e", 0.1166, 0.6379, 0.7525], ["O", "4e", 0.1339, 0.5512, 0.1267], ["O", "4e", 0.2449, 0.0323, 0.0443], ["O", "4e", 0.3617, 0.5461, 0.3376], ["O", "4e", 0.4341, 0.6829, 0.7246], ["O", "4e", 0.4777, 0.7, 0.0569]], "relaxed_in": "r²SCAN", "starting_structure": "a measured one from the Crystallography Open Database"}, "ground_state": {"method": "r²SCAN", "program": "dft", "energy_above_hull_meV_per_atom": 0, "band_gap_eV": 2.46, "magnetic_order": "none"}, "notes_on_the_results": {"notes": ["The gap with spin–orbit coupling is HSE06's, less the 0.05 eV that the coupling takes from the gap in r²SCAN on this structure."]}, "run_times": {"this_property": ["HSE06 single point with band energies (40 atoms, 18 k-points, bands at 6 k-points): 72 s on 16 vCPUs (AMD EPYC).", "r²SCAN+SOC single point with band energies (40 atoms, 18 k-points, with a search for the band edges over many further k-points): 40 s on 16 vCPUs (AMD EPYC).", "Together these used 30 vCPU-minutes.", "Of these, the runs added for a study of the band edges with spin–orbit coupling (methods run: r²SCAN+SOC) used 11 vCPU-minutes.", "A calculation may also rest on runs that weren't added for it."]}}